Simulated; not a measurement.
{"material": "amorphous Si₆₁Zr₂₁Ge₁₈ oxide", "family": "silicate glasses and oxynitrides", "design": {"base": "Si", "second": "Zr", "second_percent": 21, "third": "Ge", "third_percent": 18, "fourth": null, "fourth_percent": 0, "nitrogen": 0}, "nominal_atomic_percent": {"Ge": 6.0, "O": 66.67, "Si": 20.33, "Zr": 7.0}, "method": "One cell of this glass, which learned potentials quenched from the melt and DFT then relaxed. One cell's values scatter about the glass's. Springs kept the hot anions from pairing. So fast a quench leaves more disorder than a real glass has, and the composition may really crystallise or unmix. VASP then calculated the cells in r²SCAN+rVV10 at one k-point, without spin. A cell counts as relaxed if no force is over 0.15 eV/Å. A learned potential proposes how the ions follow a strain or a field, and directions in which it slides are pinned. That can leave one cell's modulus a fifth too high. The moduli are Voigt's averages, an upper bound. Neighbours are counted within 1.32 times the cation's usual distance to its three nearest anions, and their means are over the cations. The mean bond length averages each kind of bond's median. The formation energy is from the elements' crystals and molecules, whose runs had their own cutoff and k-meshes, with no correction. The electrons' responses are plain r²SCAN's. The spectrum is of independent electrons on a finer mesh, with the empty bands raised by HSE06's shift. Tauc's line is fitted where α is 30,000 to 200,000 per cm, and no gap is given where it ends well below the cells' lowest transitions. The index is at 633 nm, from ε∞ in a finite field, with that spectrum's dispersion.", "check_against_measurements": {"summary": "Against measurements on dense films and bulk glasses of oxides and oxynitrides, this method's mean error, and its root-mean-square error in a change, were: density 1% low and 5% (45 cases); Young's modulus 18% low and 21% (29 cases); index 1% high and 3% (34 cases); dielectric constant κ 3% low and 37% (76 cases); Tauc gap 13% low and 23% (31 cases, and 1 with no value). Over amorphous materials of all sorts, they were 1% high and 2% for 50 bond lengths, and 1% high and 13% for 53 coordination numbers. No formation energy or thermal conductivity was compared.", "properties": {"density": {"bar": "met", "least_change_taken_as_resolved": "12%"}, "Young's modulus": {"bar": "missed, with an error in a change of 21% (23% among films), against a bar of 11% and 64% for predicting no change", "least_change_taken_as_resolved": "26%"}, "refractive index": {"bar": "missed, with an error in a change of 4.1% among films, against a bar of 3.5% and 19% for predicting no change", "least_change_taken_as_resolved": "7%"}, "dielectric constant κ": {"bar": "missed, with an error in a change of 37% (45% among films), against a bar of 15% and 90% for predicting no change", "least_change_taken_as_resolved": "57%"}, "Tauc gap": {"bar": "missed, with an error in a change of 23%, against a bar of 9% and 39% for predicting no change", "least_change_taken_as_resolved": "26%"}, "mean bond length": {"bar": "missed, with an error in a change of 2.7% among films, against a bar of 2% and 22% for predicting no change", "least_change_taken_as_resolved": "4%"}, "mean coordination number": {"bar": "missed, with an error in a change of 13% (15% among films), against a bar of 10% and 69% for predicting no change", "least_change_taken_as_resolved": "17%"}}}, "atoms_in_the_cell": {"Ge": 6, "O": 66, "Si": 20, "Zr": 7}, "density_g_per_cm3": 3.085, "youngs_modulus_gpa": 58.256, "mean_coordination": 4.273, "mean_bond_length_angstrom": 1.744, "formation_energy_ev_per_atom": -2.844, "static_dielectric_constant": 6.164, "refractive_index": 1.621, "tauc_gap_ev": 6.331, "bulk_modulus_gpa": 37.265, "shear_modulus_gpa": 23.501, "electronic_dielectric_constant": 2.582, "hse06_gap_between_levels_at_gamma_ev": 5.705, "failures": [], "structure_from_the_learned_potential": {"cubic_cell_side_angstrom": 11.445, "positions_angstrom": {"Ge": [[0.647, 8.113, 2.759], [3.709, 5.112, 2.479], [11.246, 11.074, 3.29], [0.219, 3.083, 7.327], [4.054, 8.663, 10.858], [3.703, 0.871, 6.871]], "O": [[5.155, 6.083, 2.485], [0.058, 7.661, 8.547], [6.941, 7.18, 0.773], [7.58, 6.426, 3.232], [8.783, 4.376, 5.437], [6.129, 8.657, 2.72], [10.002, 6.178, 10.189], [7.278, 0.523, 11.156], [5.344, 8.946, 5.159], [2.924, 9.66, 5.883], [6.713, 5.021, 10.028], [0.588, 3.615, 5.704], [4.826, 0.406, 10.232], [7.467, 8.014, 9.823], [3.021, 9.929, 10.252], [0.712, 11.192, 0.355], [11.117, 7.047, 3.806], [10.188, 10.878, 4.598], [6.1, 4.075, 7.664], [6.269, 2.5, 9.778], [5.529, 2.104, 0.816], [2.701, 0.912, 1.597], [4.146, 4.179, 9.398], [1.653, 3.42, 8.3], [8.146, 9.584, 0.322], [5.014, 11.282, 6.291], [11.045, 1.48, 7.491], [2.162, 8.562, 3.498], [9.434, 10.775, 7.016], [9.353, 8.515, 5.458], [1.254, 6.47, 10.55], [8.485, 5.984, 7.548], [0.898, 6.885, 1.598], [2.859, 1.438, 5.493], [1.634, 2.875, 3.259], [4.484, 7.382, 9.752], [9.469, 0.048, 1.101], [0.744, 2.394, 0.729], [3.084, 7.875, 0.615], [0.486, 8.421, 5.769], [3.613, 4.565, 6.845], [10.977, 8.493, 10.966], [7.048, 11.191, 2.245], [4.047, 2.212, 7.893], [0.507, 10.514, 7.862], [3.069, 11.279, 8.145], [2.877, 5.274, 0.938], [10.973, 3.965, 2.685], [10.303, 4.118, 7.725], [4.814, 9.07, 7.785], [11.167, 9.556, 2.335], [10.121, 11.326, 9.495], [6.94, 3.315, 2.802], [11.035, 1.262, 2.809], [5.3, 6.521, 7.363], [1.453, 11.08, 3.982], [7.625, 10.482, 5.013], [5.723, 4.939, 5.225], [3.863, 10.693, 3.661], [4.244, 3.426, 2.674], [5.231, 1.312, 3.394], [2.805, 7.457, 7.736], [5.585, 9.306, 11.362], [2.527, 5.439, 3.726], [10.62, 6.089, 5.968], [2.347, 1.121, 10.375]], "Si": [[10.621, 11.409, 7.959], [6.419, 7.139, 2.335], [3.348, 0.009, 9.74], [10.652, 7.582, 5.316], [5.626, 2.512, 2.367], [5.79, 3.943, 9.27], [1.642, 1.054, 0.389], [4.599, 9.689, 6.318], [5.953, 1.374, 10.87], [0.325, 2.603, 2.284], [3.256, 3.613, 8.128], [7.01, 8.516, 11.282], [7.92, 11.127, 0.937], [9.088, 10.169, 5.545], [4.34, 7.549, 8.148], [5.178, 5.036, 6.725], [11.277, 7.178, 10.076], [2.063, 6.61, 0.491], [2.591, 9.912, 4.27], [9.51, 5.095, 6.694]], "Zr": [[1.311, 8.765, 7.502], [6.041, 10.353, 3.783], [0.722, 4.709, 4.117], [7.328, 4.725, 4.14], [8.166, 6.225, 9.469], [3.169, 1.362, 3.481], [10.485, 10.403, 11.194]]}}, "structure_relaxed_by_dft": {"cubic_cell_side_angstrom": 11.316, "positions_angstrom": {"Ge": [[0.579, 8.017, 2.559], [3.717, 5.044, 2.524], [10.827, 10.988, 2.893], [0.289, 3.014, 7.262], [4.042, 8.623, 10.825], [3.601, 0.898, 6.776]], "O": [[5.224, 5.936, 2.504], [0.026, 7.274, 8.305], [6.965, 7.109, 0.801], [7.621, 6.371, 3.247], [8.682, 4.201, 5.424], [6.083, 8.575, 2.72], [9.915, 6.02, 10.166], [7.393, 0.585, 11.19], [5.084, 8.775, 5.061], [2.699, 9.579, 5.828], [6.672, 5.046, 10.026], [0.628, 3.562, 5.644], [4.964, 0.373, 10.047], [7.491, 8.023, 9.729], [3.037, 9.932, 10.279], [0.612, 11.273, 11.295], [10.804, 7.084, 3.606], [9.718, 10.38, 4.048], [6.136, 4.093, 7.648], [6.364, 2.51, 9.749], [5.427, 1.99, 0.844], [2.491, 0.882, 1.603], [4.168, 4.105, 9.38], [1.709, 3.362, 8.248], [8.168, 9.506, 0.412], [4.844, 11.147, 6.11], [11.034, 1.401, 7.51], [2.024, 8.413, 3.452], [9.51, 10.689, 6.676], [9.054, 8.32, 5.453], [1.345, 6.273, 10.364], [8.471, 5.955, 7.44], [0.889, 6.666, 1.54], [2.632, 1.425, 5.462], [1.603, 2.976, 3.175], [4.478, 7.359, 9.697], [9.55, 11.273, 1.332], [0.668, 2.502, 0.693], [3.036, 7.776, 0.646], [0.339, 8.352, 5.648], [3.641, 4.606, 6.836], [11.022, 8.352, 10.653], [7.034, 11.107, 2.374], [4.131, 2.237, 7.718], [0.475, 10.245, 7.998], [3.014, 11.231, 8.109], [2.957, 5.149, 0.937], [10.782, 4.069, 2.693], [10.256, 4.07, 7.666], [4.68, 9.045, 7.708], [11.167, 9.469, 1.898], [9.765, 11.07, 9.309], [6.898, 3.158, 2.798], [10.849, 1.417, 2.894], [5.351, 6.529, 7.332], [1.133, 10.908, 3.863], [7.344, 10.364, 5.116], [5.72, 4.905, 5.18], [3.619, 10.581, 3.617], [4.202, 3.336, 2.731], [5.096, 1.199, 3.414], [2.786, 7.328, 7.662], [5.59, 9.245, 0.009], [2.543, 5.451, 3.75], [10.509, 5.953, 5.725], [2.547, 1.313, 10.319]], "Si": [[10.497, 11.211, 7.861], [6.432, 7.063, 2.365], [3.415, 0.093, 9.676], [10.399, 7.499, 5.149], [5.552, 2.39, 2.398], [5.812, 3.93, 9.248], [1.586, 1.189, 0.306], [4.379, 9.568, 6.216], [6.024, 1.344, 10.792], [0.252, 2.711, 2.258], [3.3, 3.596, 8.076], [7.011, 8.455, 11.205], [7.953, 11.016, 1.114], [8.869, 9.984, 5.363], [4.313, 7.501, 8.094], [5.214, 5.042, 6.692], [11.225, 6.935, 9.882], [2.098, 6.445, 0.466], [2.313, 9.818, 4.195], [9.451, 4.997, 6.605]], "Zr": [[1.228, 8.55, 7.372], [5.83, 10.267, 3.803], [0.7, 4.761, 4.118], [7.306, 4.626, 4.074], [8.121, 6.194, 9.36], [2.998, 1.372, 3.458], [10.375, 10.177, 10.97]]}}, "run_times": ["melt and quench on the learned potential PET-MAD-S 1.6 (with VASP's single points, to correct its pressure), 6 runs (99 to 102 atoms): 10,795 to 19,206 s each on 4 vCPUs (AMD EPYC).", "r²SCAN+rVV10 relaxation in VASP, 6 runs (99 to 102 atoms): 457 to 3,370 s each on 16 vCPUs (AMD EPYC, Intel Xeon).", "r²SCAN response to a field in VASP, 4 runs (99 to 102 atoms): 1,521 to 4,456 s each on 16 vCPUs (AMD EPYC).", "r²SCAN+rVV10 force constants in VASP, 4 runs (99 to 102 atoms): 832 to 1,675 s each on 16 vCPUs (AMD EPYC, Intel Xeon).", "r²SCAN+rVV10 elastic constants in VASP, 5 runs (99 to 102 atoms): 1,530 to 2,315 s each on 16 vCPUs (AMD EPYC, Intel Xeon).", "HSE06 levels in VASP, 4 runs (99 to 102 atoms): 198 to 236 s each on 16 vCPUs (AMD EPYC, Intel Xeon).", "r²SCAN optical spectrum in VASP, 4 runs (99 to 102 atoms): 654 to 1,214 s each on 16 vCPUs (AMD EPYC, Intel Xeon).", "r²SCAN response to a field in VASP (again, by damped steps, as the Born charges had missed their sum rule) (102 atoms): 1,939 s on 16 vCPUs (Intel Xeon).", "r²SCAN+rVV10 elastic constants in VASP, with no result: 1,958 s on 16 vCPUs (Intel Xeon)."]}